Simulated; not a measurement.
{"formula": "BaHfSi3O9", "space_group": "P-6c2", "property": "refractive index and optical absorption", "method": {"name": "r²SCAN by independent particles, moved to HSE06's gap, without excitons, local fields, phonons or spin–orbit coupling", "program": "dft", "known_error": "In our tests on 54 crystals with direct gaps over 1.2 eV, it missed the refractive index measured below the gap by 3% on average, while Abbe numbers were about a quarter too high, and absorption near the edge was often only half the measured."}, "notes": ["The onsets share the error of HSE06's gap. In our tests on 19 crystals other than halides to which it gave over 6 eV, HSE06 missed the measured gap, mostly an edge of absorption, by 0.65 eV on average, and was usually too narrow.", "The remaining notes are on the crystal's structure and ground state.", "The gap in r²SCAN is typically 20 to 30% too narrow, by our tests."], "caution": "Some of these results are doubtful; see the notes after them.", "structure": {"cell": {"a": 6.772, "c": 10.021}, "sites": [["Ba", "2a", 0, 0, 0], ["Hf", "2c", "1/3", "2/3", 0], ["Si", "6k", 0.4443, 0.0529, 0.25], ["O", "6k", 0.4202, 0.2827, 0.25], ["O", "12l", 0.0869, 0.4081, 0.1165]], "relaxed_in": "r²SCAN", "starting_structure": "a calculated one from the Materials Project"}, "values": {"refractive_index_at_long_wavelengths": 1.66, "electronic_permittivity": 2.74, "refractive_index_at_589_nm": 1.67, "birefringence_at_long_wavelengths": 0.003, "birefringence_at_589_nm": 0.002, "abbe_number": 66, "onset_of_direct_absorption_at_1_per_μm_eV": 7.44, "onset_above_band_gap_eV": 0.96, "onset_of_direct_absorption_at_10_per_μm_eV": 7.76, "direct_absorption_at_589_nm_per_μm": 0, "efficiency_of_an_ideal_solar_cell_0.5_μm_thick_by_direct_absorption_percent": 0.0}, "ground_state": {"method": "r²SCAN", "program": "dft", "energy_above_hull_meV_per_atom": 0, "magnetic_order": "none"}, "notes_on_the_results": {"notes": ["Every transition is moved up by 1.15 eV, which makes the least direct gap 6.67 eV, as in HSE06. The band gap in HSE06 is 6.48 eV, and without phonons nothing is absorbed between the two.", "The transition across r²SCAN's least direct gap, at Γ, is forbidden or nearly so: its Kane energy 2|p|²/m is under 0.01 eV. The first transition at that point whose mean Kane energy is 1 eV or more lies 0.97 eV higher.", "Direct absorption that is under 1 per μm, but can still matter in a thick piece, begins at the least direct gap of 6.67 eV.", "Some polarisation reaches 1 per μm at 6.77 eV, but from 6.90 to 7.22 eV none does, and only at 7.55 eV do they all. By axis, it is first reached at 7.55 eV across c and 6.77 eV along c.", "Up to 14 eV, the mean ε₂, smoothed, has peaks of 2.4 at 9.3 eV, 2.8 at 11.6 eV and 3.0 at 13.3 eV.", "A weaker band lies below the main absorption, and the onset at 1 per μm may be either's."]}, "run_times": {"this_property": ["HSE06 single point with band energies (28 atoms, 18 k-points, bands at 1 k-point): 72 s on 16 vCPUs (AMD EPYC).", "r²SCAN single point with independent-particle optics, 2 runs (28 atoms, 48 k-points): 26 s (1 k-point for the optics, 78 empty bands) and 7.5 min (111 empty bands) on 4 vCPUs (AMD EPYC).", "Together these used 51 vCPU-minutes."]}}